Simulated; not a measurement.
{"property": "core-level binding energies and their shifts (XPS)", "surface": "bare AlN(10-10)", "species": "W(NtBu)2(NMe2)2 (bis(tert-butylimido)bis(dimethylamido)tungsten), after a reaction on the surface. It is split into C10H24N3W (bonded to the surface's Al and N) and C2H6N (bonded to the surface's Al). Within the adsorbate 1 W–N bond opened.", "structure_from": "r²SCAN+rVV10 in our DFT code relaxed it, after a search with a learned potential. That search was for the whole adsorbate and met this product on the way, so other products may lie lower, and the barrier to it wasn't calculated. In that functional it lies at -5.21 eV from the clean slab and the free adsorbate.", "series": ["Core levels of the products of the adsorption of compounds of W on bare AlN(10-10), changing the ligands", "Core levels of the products of the adsorption of W(NtBu)2(NMe2)2 on the bare nonpolar faces of hexagonal semiconductors, changing the compound"], "slab": "The slab was cut from the bulk crystal, with 4 bilayers and a bare, relaxed back. The lowest 2 are held. Its pattern was then repeated in a wider cell. Here its cell has 88 Al, 92 N, W, 12 C and 30 H in all, on 1.70 nm², which makes 0.59 of the added species per nm².", "definition": "A binding energy is the energy that takes one electron out of that atom's core shell, with the other electrons relaxed and the nuclei held, as in the main line of an X-ray photoelectron spectrum (XPS). It counts from the clean face's vacuum level, with the substrate's own lines held where they are on the clean face, as spectra are aligned in practice. A measured spectrum counts from the sample's Fermi level, and so lies several eV lower, so it's the distances between the lines here, the substrate's included, that compare with one. A shift is this line less the other, so that a positive one is a higher binding energy. Its initial-state part is the change in the depth of the shell's Kohn–Sham level without a hole, and its final-state part is the rest, which is negative where the hole is better screened. Satellites, multiplets and vibrations are left out.", "method": "Plane-wave PAW DFT in VASP 6.6.1, in r²SCAN, HSE06 and PBEsol, all on that one structure, with a cutoff of 450 eV, real-space projectors, Gaussian smearing of 0.05 eV, the Γ point, and the Coulomb kernel cut off across the vacuum. The PAW files are Al_GW, N_GW, W_sv_GW, C and H. Each energy is the difference of two self-consistent total energies, with and without the hole (ΔSCF). The hole is spherical and has no spin, and the rest of the core is frozen. The runs have no spin. The electron leaves the slab. Our own classical correction turns the thin slab, with a hole in every cell, into a thick solid with one hole. It treats the hole as a charge in a layered dielectric (after Komsa and Pasquarello, Phys. Rev. Lett. 110, 095505, 2013), whose permittivity is the slab's own answer to a field in r²SCAN. With a hole the bands' fillings are held, with few or no empty bands, so VASP's warnings of too few bands and of their order are expected. The energy is minimised until a step gains under 3 meV, or for at most 16 steps (twice, if those still gain over 30), in PBEsol from the ground state's orbitals, and then in each other functional from the last one's. That aims at the state which grows out of the ground state, though where the hole pulls an empty level down, electrons can drift into it. Charges are Bader's, from critic2, and count the hole's own. They're only a rough guide to a shift, since a hole makes its atom's basin swell, and the border between two atoms of one element moves easily. So a species' gain of Bader electrons overstates what the hole draws from the slab, most of all where its atom is bonded to the surface. A bond here is a distance within about 0.4 Å of the sum of two covalent radii.", "scale": "The calculation gives only differences, so each functional is made to match one measured line of each element, which no shift depends on: W 4f7/2 at 31.4 eV from the Fermi level in tungsten (as given by the X-Ray Data Booklet), with HSE06 made to match r²SCAN on a smaller cell of it; N 1s at 405.52 eV in NH3 gas (as given by Jana and Herbert, 2023); C 1s at 290.84 eV in CH4 gas (as given by Wang and Chong, 2025); Al 2p3/2 at 72.7 eV from the Fermi level in aluminium (as given by Preobrajenski et al., 2021), with HSE06 made to match r²SCAN on AlCl3 gas instead. ", "known_errors": "Our lab check was on OH, water and small molecules on oxides, half of them on TiO₂. r²SCAN missed 14 measured shifts between two lines of one element in one sample by 0.30 eV on average, or 11% of their mean size (HSE06 by 0.31 eV and PBEsol by 0.29 eV), and by 1.1 at most, and had the right sign in 14 of the 14 of 0.2 eV or more. It missed 4 distances between lines of unlike elements by 0.34 eV on average, or 0.16% (HSE06 by 0.26 eV and PBEsol by 0.53 eV), and by 0.5 at most. That met our own marks. It had no case like this one, with such a species on this sort of substrate, so these values' errors may be larger. A transition metal's own line in a compound is less sure: r²SCAN missed 6 measured shifts of Ti, Cr, Fe and Co between gases by 0.45 eV on average, or 18% (HSE06 by 0.30 eV). The scale of W and Al is set in a metallic crystal, and carries over to other materials less well. On such scales r²SCAN's binding energies of gases were off from measurements by -0.1 to +0.1 eV for Sn, -1.2 to -0.3 eV for Ti, -1.1 to -0.3 eV for Cr, +0.3 to +0.4 eV for Fe and +0.2 to +0.9 eV for Co (at most 0.3%), and no other element was tested. A distance between such a line and another element's has that error too, and shifts between like compounds should be surer. On the molecules by which we chose the PAW files, r²SCAN's shifts differed on average from those of all-electron PySCF, whose whole core relaxes, by 0.07 eV for W (1%; 4 molecules; 0.03 eV in the final-state part alone), 0.04 eV for N (1%; 8 molecules; 0.02 eV in the final-state part alone), 0.05 eV for C (1%; 10 molecules; 0.03 eV in the final-state part alone) and 0.15 eV for Al (6%; 6 molecules; 0.09 eV in the final-state part alone). In tests on a few insulators and semiconductors, a line moved by 0.03 eV on average and 0.16 at most with the holes twice as far apart, at the same coverage (21 holes, in PBEsol); by 0.03 eV on average and 0.10 at most with a thicker slab (9 holes, in PBEsol); by 0.01 eV on average and 0.08 at most with a finer k-mesh (15 holes, in PBEsol); by 0.03 eV on average and 0.13 at most with a cutoff of 600 eV and exact projectors (9 holes, in r²SCAN). Between our thin slabs of one compound, the distance of the substrate's own lines from each other varies by up to about 0.4 eV (0.7 in SrTiO₃). No shift of a surface species from a free molecule was checked against measurements, and such a one also has the error of the face's vacuum level. The lines are for this coverage, and include the field of the species in the other cells. In three PBEsol tests outside metals, a quarter of the coverage moved a line by 0.14 to 0.37 eV, or 14 to 27% of the species' change to the vacuum level. A line also depends on its structure: bonds 0.02 Å shorter moved one molecule's Hf 4f by 0.22 eV.", "not_calculated": "The lines of 1 further sort of atom in or beside the species.", "substrate": {"about": "Its own lines are of a hole on one atom near the clean slab's middle, which is only 4 Å under its outermost atoms, moved by their initial-state shifts to the mean of that element's atoms there.", "binding_energy_eV": {"Al 2p3/2": {"r²SCAN": 77.53, "HSE06": 77.4, "PBEsol": 77.48}, "N 1s": {"r²SCAN": 401.11, "HSE06": 401.12, "PBEsol": 401.35}}, "electronic_permittivity_in_the_slab's_middle_in_r²SCAN": 4.3, "change_of_the_vacuum_level_from_the_clean_face's_in_r²SCAN_eV": -0.93}, "lines": [{"line": "W 4f7/2", "atom": "W1", "which_is": "W in C10H24N3W, bonded to 3 N, and to 3 N and Al of the surface", "atoms_like_it_with_itself": 1, "bond_lengths_ang": {"N": [1.73, 1.87, 2.19], "surface N": [2.13, 2.35, 2.69], "surface Al": [2.61]}, "height_over_the_clean_face's_outermost_heavy_atom_ang": 1.5, "doubt": "Its energy was slow to settle, probably as electrons drifted into a level that the hole pulls down. So every functional's value may include some or all of that transfer, and a measured line may be split, or lie higher. ", "binding_energy_eV": {"r²SCAN": 38.98, "HSE06": 39.15, "PBEsol": 38.68}, "shifts": [{"from": "free W(NtBu)2(NMe2)2's W bonded to 4 N", "eV": {"r²SCAN": 0.84, "HSE06": 0.84, "PBEsol": 0.81}, "initial-state_part_in_r²SCAN_eV": 2.1, "final-state_part_in_r²SCAN_eV": -1.26}], "in_r²SCAN": {"bader_charge_without_and_with_the_hole_e": [2.41, 2.11], "species'_gain_of_bader_electrons_with_the_hole": 0.51, "correction_for_the_hole's_images_already_included_eV": 2.27}}, {"line": "N 1s", "atom": "N2", "which_is": "N in C10H24N3W, bonded to 2 C and W, and to Al of the surface", "atoms_like_it_with_itself": 1, "bond_lengths_ang": {"C": [1.47, 1.49], "W": [2.19], "surface Al": [1.96]}, "height_over_the_clean_face's_outermost_heavy_atom_ang": 1.8, "binding_energy_eV": {"r²SCAN": 403.94, "HSE06": 404.01, "PBEsol": 404.11}, "shifts": [{"from": "the substrate's own line", "eV": {"r²SCAN": 2.83, "HSE06": 2.88, "PBEsol": 2.76}, "initial-state_part_in_r²SCAN_eV": 2.52, "final-state_part_in_r²SCAN_eV": 0.31}, {"from": "free W(NtBu)2(NMe2)2's N bonded to 2 C and W", "eV": {"r²SCAN": 0.62, "HSE06": 0.62, "PBEsol": 0.62}, "initial-state_part_in_r²SCAN_eV": 1.51, "final-state_part_in_r²SCAN_eV": -0.89}], "in_r²SCAN": {"bader_charge_without_and_with_the_hole_e": [-1.4, -1.28], "species'_gain_of_bader_electrons_with_the_hole": 0.25, "correction_for_the_hole's_images_already_included_eV": 2.27}}, {"line": "C 1s", "atom": "C3", "which_is": "C in C2H6N, bonded to 3 H and N", "atoms_like_it_with_itself": 1, "bond_lengths_ang": {"H": [1.09, 1.1, 1.1], "N": [1.46]}, "height_over_the_clean_face's_outermost_heavy_atom_ang": 2.6, "binding_energy_eV": {"r²SCAN": 289.82, "HSE06": 289.78, "PBEsol": 289.83}, "shifts": [{"from": "free W(NtBu)2(NMe2)2's C bonded to 3 H and N", "eV": {"r²SCAN": -1.05, "HSE06": -1.11, "PBEsol": -1.01}, "initial-state_part_in_r²SCAN_eV": -0.04, "final-state_part_in_r²SCAN_eV": -1.01}], "in_r²SCAN": {"bader_charge_without_and_with_the_hole_e": [0.37, -0.77], "species'_gain_of_bader_electrons_with_the_hole": 0.13, "correction_for_the_hole's_images_already_included_eV": 2.32}}, {"line": "C 1s", "atom": "C4", "which_is": "C in C2H6N, bonded to 3 H and N", "atoms_like_it_with_itself": 1, "bond_lengths_ang": {"H": [1.09, 1.1, 1.16], "N": [1.42]}, "height_over_the_clean_face's_outermost_heavy_atom_ang": 2.3, "binding_energy_eV": {"r²SCAN": 290.54, "HSE06": 290.55, "PBEsol": 290.49}, "shifts": [{"from": "free W(NtBu)2(NMe2)2's C bonded to 3 H and N", "eV": {"r²SCAN": -0.33, "HSE06": -0.34, "PBEsol": -0.35}, "initial-state_part_in_r²SCAN_eV": 0.98, "final-state_part_in_r²SCAN_eV": -1.31}], "in_r²SCAN": {"bader_charge_without_and_with_the_hole_e": [0.38, -0.73], "species'_gain_of_bader_electrons_with_the_hole": 0.16, "correction_for_the_hole's_images_already_included_eV": 2.27}}, {"line": "N 1s", "atom": "N5", "which_is": "N in C10H24N3W, bonded to C and W, and to Al of the surface", "atoms_like_it_with_itself": 1, "bond_lengths_ang": {"C": [1.48], "W": [1.87], "surface Al": [2.0]}, "height_over_the_clean_face's_outermost_heavy_atom_ang": 1.8, "binding_energy_eV": {"r²SCAN": 402.53, "HSE06": 402.61, "PBEsol": 402.76}, "shifts": [{"from": "the substrate's own line", "eV": {"r²SCAN": 1.43, "HSE06": 1.49, "PBEsol": 1.41}, "initial-state_part_in_r²SCAN_eV": 1.86, "final-state_part_in_r²SCAN_eV": -0.43}, {"from": "free W(NtBu)2(NMe2)2's N bonded to C and W", "eV": {"r²SCAN": 0.48, "HSE06": 0.48, "PBEsol": 0.48}, "initial-state_part_in_r²SCAN_eV": 1.54, "final-state_part_in_r²SCAN_eV": -1.06}], "in_r²SCAN": {"bader_charge_without_and_with_the_hole_e": [-1.4, -1.26], "species'_gain_of_bader_electrons_with_the_hole": 0.35, "correction_for_the_hole's_images_already_included_eV": 2.26}}, {"line": "N 1s", "atom": "N6", "which_is": "N in C2H6N, bonded to 2 C, and to Al of the surface", "atoms_like_it_with_itself": 1, "bond_lengths_ang": {"C": [1.42, 1.46], "surface Al": [1.87]}, "height_over_the_clean_face's_outermost_heavy_atom_ang": 1.9, "binding_energy_eV": {"r²SCAN": 402.44, "HSE06": 402.39, "PBEsol": 402.62}, "shifts": [{"from": "the substrate's own line", "eV": {"r²SCAN": 1.33, "HSE06": 1.27, "PBEsol": 1.27}, "initial-state_part_in_r²SCAN_eV": 0.71, "final-state_part_in_r²SCAN_eV": 0.62}, {"from": "free W(NtBu)2(NMe2)2's N bonded to 2 C and W", "eV": {"r²SCAN": -0.88, "HSE06": -0.99, "PBEsol": -0.87}, "initial-state_part_in_r²SCAN_eV": -0.29, "final-state_part_in_r²SCAN_eV": -0.59}], "in_r²SCAN": {"bader_charge_without_and_with_the_hole_e": [-1.45, -1.29], "species'_gain_of_bader_electrons_with_the_hole": 0.16, "correction_for_the_hole's_images_already_included_eV": 2.27}}, {"line": "N 1s", "atom": "N7", "which_is": "N in C10H24N3W, bonded to C and W", "atoms_like_it_with_itself": 1, "bond_lengths_ang": {"C": [1.44], "W": [1.73]}, "height_over_the_clean_face's_outermost_heavy_atom_ang": 2.9, "binding_energy_eV": {"r²SCAN": 403.01, "HSE06": 403.11, "PBEsol": 403.18}, "shifts": [{"from": "the substrate's own line", "eV": {"r²SCAN": 1.9, "HSE06": 1.98, "PBEsol": 1.83}, "initial-state_part_in_r²SCAN_eV": 2.36, "final-state_part_in_r²SCAN_eV": -0.46}, {"from": "free W(NtBu)2(NMe2)2's N bonded to C and W", "eV": {"r²SCAN": 0.95, "HSE06": 0.97, "PBEsol": 0.91}, "initial-state_part_in_r²SCAN_eV": 2.04, "final-state_part_in_r²SCAN_eV": -1.09}], "in_r²SCAN": {"bader_charge_without_and_with_the_hole_e": [-1.13, -1.06], "species'_gain_of_bader_electrons_with_the_hole": 0.37, "correction_for_the_hole's_images_already_included_eV": 2.28}}, {"line": "C 1s", "atom": "C8", "which_is": "C in C10H24N3W, bonded to N and 3 C", "atoms_like_it_with_itself": 2, "bond_lengths_ang": {"N": [1.48], "C": [1.52, 1.54, 1.54]}, "height_over_the_clean_face's_outermost_heavy_atom_ang": 3.0, "binding_energy_eV": {"r²SCAN": 291.25, "HSE06": 291.3, "PBEsol": 291.34}, "shifts": [{"from": "free W(NtBu)2(NMe2)2's C bonded to N and 3 C", "eV": {"r²SCAN": 0.26, "HSE06": 0.22, "PBEsol": 0.23}, "initial-state_part_in_r²SCAN_eV": 1.28, "final-state_part_in_r²SCAN_eV": -1.02}], "in_r²SCAN": {"bader_charge_without_and_with_the_hole_e": [0.42, -0.67], "species'_gain_of_bader_electrons_with_the_hole": 0.22, "range_of_the_like_atoms'_initial-state_shifts_from_this_one_eV": [0.0, 0.23], "correction_for_the_hole's_images_already_included_eV": 2.38}}, {"line": "C 1s", "atom": "C9", "which_is": "C in C10H24N3W, bonded to 3 H and C", "atoms_like_it_with_itself": 6, "bond_lengths_ang": {"H": [1.08, 1.09, 1.09], "C": [1.53]}, "height_over_the_clean_face's_outermost_heavy_atom_ang": 4.8, "binding_energy_eV": {"r²SCAN": 290.0, "HSE06": 289.99, "PBEsol": 290.03}, "shifts": [{"from": "free W(NtBu)2(NMe2)2's C bonded to 3 H and C", "eV": {"r²SCAN": 0.15, "HSE06": 0.11, "PBEsol": 0.14}, "initial-state_part_in_r²SCAN_eV": 1.02, "final-state_part_in_r²SCAN_eV": -0.87}], "in_r²SCAN": {"bader_charge_without_and_with_the_hole_e": [0.02, -1.08], "species'_gain_of_bader_electrons_with_the_hole": 0.2, "range_of_the_like_atoms'_initial-state_shifts_from_this_one_eV": [-0.25, 0.33], "correction_for_the_hole's_images_already_included_eV": 2.56}}, {"line": "Al 2p3/2", "atom": "Al10", "which_is": "surface Al bonded to 4 N, and to W of the species", "atoms_like_it_with_itself": 1, "bond_lengths_ang": {"N": [1.8, 1.88, 1.89, 1.9], "species W": [2.61]}, "height_over_the_clean_face's_outermost_heavy_atom_ang": -1.1, "binding_energy_eV": {"r²SCAN": 77.68, "HSE06": 77.56, "PBEsol": 77.6}, "shifts": [{"from": "the substrate's own line", "eV": {"r²SCAN": 0.15, "HSE06": 0.16, "PBEsol": 0.12}, "initial-state_part_in_r²SCAN_eV": 0.24, "final-state_part_in_r²SCAN_eV": -0.09}], "in_r²SCAN": {"bader_charge_without_and_with_the_hole_e": [2.38, 2.65], "correction_for_the_hole's_images_already_included_eV": 2.11}}, {"line": "N 1s", "atom": "N11", "which_is": "surface N bonded to 4 Al, and to W of the species", "atoms_like_it_with_itself": 1, "bond_lengths_ang": {"Al": [1.9, 1.92, 1.93, 1.97], "species W": [2.69]}, "height_over_the_clean_face's_outermost_heavy_atom_ang": -0.8, "binding_energy_eV": {"r²SCAN": 401.45, "HSE06": 401.5, "PBEsol": 401.69}, "shifts": [{"from": "the substrate's own line", "eV": {"r²SCAN": 0.35, "HSE06": 0.37, "PBEsol": 0.34}, "initial-state_part_in_r²SCAN_eV": 0.5, "final-state_part_in_r²SCAN_eV": -0.15}], "in_r²SCAN": {"bader_charge_without_and_with_the_hole_e": [-2.36, -1.76], "correction_for_the_hole's_images_already_included_eV": 2.11}}, {"line": "Al 2p3/2", "atom": "Al12", "which_is": "surface Al bonded to 3 N, and to N of the species", "atoms_like_it_with_itself": 3, "bond_lengths_ang": {"N": [1.79, 1.88, 1.93], "species N": [2.0]}, "height_over_the_clean_face's_outermost_heavy_atom_ang": 0.1, "binding_energy_eV": {"r²SCAN": 77.63, "HSE06": 77.53, "PBEsol": 77.59}, "shifts": [{"from": "the substrate's own line", "eV": {"r²SCAN": 0.1, "HSE06": 0.13, "PBEsol": 0.11}, "initial-state_part_in_r²SCAN_eV": 0.09, "final-state_part_in_r²SCAN_eV": 0.01}], "in_r²SCAN": {"bader_charge_without_and_with_the_hole_e": [2.39, 2.66], "range_of_the_like_atoms'_initial-state_shifts_from_this_one_eV": [-0.14, 0.25], "correction_for_the_hole's_images_already_included_eV": 2.14}}, {"line": "N 1s", "atom": "N13", "which_is": "surface N bonded to 3 Al, and to W of the species", "atoms_like_it_with_itself": 2, "bond_lengths_ang": {"Al": [1.89, 1.93, 1.97], "species W": [2.13]}, "height_over_the_clean_face's_outermost_heavy_atom_ang": 0.1, "binding_energy_eV": {"r²SCAN": 401.3, "HSE06": 401.34, "PBEsol": 401.55}, "shifts": [{"from": "the substrate's own line", "eV": {"r²SCAN": 0.19, "HSE06": 0.22, "PBEsol": 0.2}, "initial-state_part_in_r²SCAN_eV": 0.49, "final-state_part_in_r²SCAN_eV": -0.3}], "in_r²SCAN": {"bader_charge_without_and_with_the_hole_e": [-2.12, -1.64], "range_of_the_like_atoms'_initial-state_shifts_from_this_one_eV": [0.0, 0.07], "correction_for_the_hole's_images_already_included_eV": 2.16}}], "agreement_of_the_functionals": {"shifts_whose_sign_they_agree_on": 17, "shifts_whose_sign_they_disagree_on": 0, "their_mean_span": "0.06 eV, or 7% of the shifts' mean size"}, "clean_face's_top_atoms'_binding_energies_in_r²SCAN_eV": ["N bonded to 3 Al, 0.0 Å deep: 400.17", "Al bonded to 3 N, 0.2 Å deep: 78.31", "Al bonded to 4 N, 0.8 Å deep: 77.14", "N bonded to 4 Al, 0.8 Å deep: 401.69"], "structure": {"about": "In Å, with z along the outward normal. The atoms with lines are numbered, and the rest of the species and the slab's nearest atoms follow.", "cell_ang": [[13.624, 0.0, 0.0], [-4.855, 12.462, 0.0], [0.0, 0.0, 25.0]], "atoms": ["W1 0.00 0.00 0.00", "N2 0.06 -2.17 0.29", "C3 2.31 4.44 1.04", "C4 -0.01 4.17 0.78", "N5 -1.84 0.05 0.34", "N6 1.26 3.66 0.40", "N7 0.90 0.47 1.40", "C8 -2.73 0.48 1.44", "C9 1.40 1.94 3.27", "Al10 0.44 0.19 -2.56", "N11 -0.94 -1.08 -2.28", "Al12 -2.57 -0.47 -1.44", "N13 -0.11 1.58 -1.41", "C 2.13 -0.44 3.31", "C 1.89 0.78 2.40", "C 3.19 1.13 1.66", "H 2.64 -1.23 2.77", "H 1.19 -0.82 3.70", "H 2.76 -0.14 4.15", "H 3.02 1.98 1.00", "H 3.98 1.39 2.36", "H 3.52 0.25 1.09", "H 0.58 1.62 3.90", "H 1.07 2.76 2.63", "H 2.22 2.29 3.91", "C -3.62 1.64 0.95", "C -1.94 0.97 2.64", "C -3.66 -0.67 1.87", "H -3.06 2.40 0.39", "H -4.46 1.22 0.37", "H -4.09 2.13 1.80", "H -1.26 0.19 3.00", "H -1.34 1.85 2.39", "H -2.62 1.23 3.45", "H -4.12 -1.14 0.99", "H -4.44 -0.27 2.52", "H -3.11 -1.43 2.43", "H -0.84 3.51 0.53", "H -0.08 4.44 1.85", "H -0.26 5.20 0.29", "H 3.30 4.09 0.74", "H 2.23 4.37 2.14", "H 2.26 5.50 0.78", "C 1.33 -2.74 0.78", "C -0.99 -2.67 1.22", "H 2.20 -2.31 0.29", "H 1.33 -3.83 0.63", "H 1.42 -2.58 1.86", "H -1.98 -2.47 0.81", "H -0.88 -2.19 2.20", "H -0.88 -3.75 1.33", "N -3.86 -1.71 -1.50", "N 0.87 0.60 -4.26", "Al 1.17 3.02 -1.36", "N -3.07 1.12 -2.33", "N 1.78 -0.51 -1.45", "Al -0.42 -2.75 -1.51", "Al -1.43 -1.55 -4.13", "Al -1.68 2.40 -2.26", "Al -1.02 5.16 -1.62", "Al -4.67 1.75 -1.69", "N -5.97 0.56 -1.52", "N 3.44 5.13 -1.59", "N -2.31 3.93 -1.50", "N 4.01 -2.80 -1.49", "Al 2.51 -2.11 -2.27", "Al 1.67 -5.03 -1.72", "N -1.73 -3.97 -1.54", "Al 3.16 0.67 -1.67", "N 0.53 4.50 -2.35", "Al -5.32 -0.97 -2.28", "Al -3.20 -3.21 -2.28", "Al 1.47 -0.99 -5.06", "Al -0.67 1.30 -5.06", "Al 2.24 1.92 -4.17"]}, "run_times": ["the ground state of a slab in VASP, in PBEsol and then r²SCAN and then HSE06, with its answer to a field (223 atoms): 2,841 s on 16 vCPUs (Intel Xeon).", "a core hole of a slab in VASP, in PBEsol and then r²SCAN and then HSE06, 13 runs (223 atoms): 2,047 to 2,638 s each on 16 vCPUs (AMD EPYC, Intel Xeon)."]}